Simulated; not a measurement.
{"fragment": "SiH", "formula": "SiH", "face": "Mo(321)", "about": "Part of a network of reactions for the thermal atomic layer deposition of Mo on itself. The slab was cut from the crystal at rev-vdW-DF2's lattice (a = 3.149 Å), and is 8.2 Å thick, with its lowest 45% of atoms held. It has narrow (110) terraces, between close-packed steps. In rev-vdW-DF2's tests of this slab with Cl, CO and an adatom, a finer k-mesh than the energies' moved an energy of adsorption by up to 0.02 eV (0.9%), a wider cell (where the site was the same) by 0.010 eV (0.5%), and more held layers by 0.007 eV (0.4%), where the percentages are of those energies' mean size.", "method": "Plane-wave PAW DFT. rev-vdW-DF2 made the structures and vibrations, from starts that learned potentials proposed, and r²SCAN+rVV10, optB88-vdW and RPBE are single points on those structures. optB88-vdW is close kin to rev-vdW-DF2, so their agreement shows little, and RPBE has no dispersion, so it binds large fragments too weakly. A star marks what is adsorbed. Each fragment is alone in its cell on a clean face, where a film that grows is crowded and rough. Energies are electronic, with no zero-point energy unless they say so. The slab is Mo66, with its lowest 30 atoms held, in a cell of 1.11 nm² by 25 Å, with a dipole correction. Its k-mesh is 2×2 shifted for structures and 3×3 for energies, which are extrapolated from a Gaussian smearing of 0.2 eV. Each energy had a search for lower electronic states. rev-vdW-DF2's also tested for a magnet, and the other methods have spin only where it found one. Free molecules and solids were relaxed in rev-vdW-DF2 too, in cells and meshes of their own, and each method has one cutoff for them and the slab. Atoms count as bonded within 1.22 times the sum of their covalent radii plus 0.1 Å, and hollows of different stacking aren't told apart. Wavenumbers are with the slab held still, so by the reduced mass the stretch of a bond to one of its atoms is too low, by up to about half where that atom is much the lighter.", "search": "The learned potential PET-MAD relaxed 32 starts, which were made by docking it at random sites. It then tried 16 changes to the lowest. Another learned potential relaxed 48 more starts. DFT relaxed 6 of the proposed structures.", "known_errors": ["Against 9 binding energies of H, O and small molecules on Ru, Rh and Ir, derived from measurements, the mean absolute error was 0.33 eV (29% of the mean size) in rev-vdW-DF2, 0.49 (43%) in r²SCAN+rVV10, 0.33 (29%) in optB88-vdW and 0.29 (25%) in RPBE. In rev-vdW-DF2, all of them were too strong. RPBE's error is mostly that of NH₃ and two alkanes, which it binds too weakly or not at all. In rev-vdW-DF2, 7 differences between them of over 0.2 eV (0.61 on average) were 25% off, and 100% had the right sign. So rev-vdW-DF2 missed our pass mark (0.2 eV and 25%, with differences under 50% off and 85% right in sign). Trends between faces are barely tested. No measured case had a halogen, a precursor or a large ligand, or was on Mo or a compound.", "A random 75 early fragments were searched again, about three times as hard and from another seed. In rev-vdW-DF2 that found a state over 0.1 eV lower (3% of a mean formation energy) in 6 of them, by at most 0.8 eV. The larger ones among them had had about 50 to 65 starts on PET-MAD, where later ones have 112."], "first_starts_that_became_something_else_on_PET-MAD": {"H* + Si*": 11}, "formation_energy_eV": {"reaction": "SiH4(g) → SiH* + 1.5 H2(g)", "rev-vdW-DF2": -1.89, "r²SCAN+rVV10": -2.05, "optB88-vdW": -1.69, "RPBE": -1.49, "range": "0.56 eV, 31% of their mean size (0.36 eV without RPBE)", "signs": "agree"}, "in_rev-vdW-DF2": {"bonded": "Si to 5 Mo; H to 1 Mo", "bonds_to_the_slab_Å": {"Si1–Mo(s)": [2.52, 2.53, 2.57, 2.73, 3.09], "H2–Mo(s)": [1.91]}, "own_bonds_Å": {"Si1–H2": 1.67}, "bader_charge_e": -0.51, "bader_charges_e": {"Si1": 0.03, "H2": -0.54}, "work_function_eV": {"clean": 4.45, "with_it": 4.49}, "d_band_centre_of_the_bonded_atoms_when_clean_eV": -0.19, "largest_move_of_a_slab_atom_Å": 0.1, "wavenumbers_cm-1": "161 260 279 318 945 1311", "poses_and_their_eV_above_it_on_the_structures_mesh": [["Si to 5 Mo; H to 1 Mo", 0.0], ["Si to 6 Mo", 0.03], ["Si to 4 Mo", 0.76]], "structure_Å": "Si1 0.00 0.00 0.69; H2 1.47 0.64 1.16; Mo(s) 1.00 -1.42 -1.42; Mo(s) -1.05 0.48 -1.54; Mo(s) 1.93 1.01 -0.66; Mo(s) -1.02 -2.22 0.04; Mo(s) -3.00 -0.30 0.03"}, "doubts": ["Some of these results are doubtful; see the notes after them."], "notes_on_the_results": {"doubts": ["In DFT 2 of its 6 starts didn't stay whole, and the lowest of those became H* + Si*, so this minimum may be a high and short-lived one, whose energy is no guide to how strongly the face binds it."]}, "run_times": ["a search for a fragment's poses with the learned potential PET-MAD (68 atoms): 99 s on 16 vCPUs (Intel Xeon).", "relaxations with a learned potential, and not DFT (68 atoms): 3 s on one shared H100.", "rev-vdW-DF2 relaxation of a slab, 7 runs (66 to 68 atoms): 29 to 261 s each on 16 vCPUs (AMD EPYC, Intel Xeon).", "rev-vdW-DF2 single point on a slab, with a search for lower electronic states, 4 runs (66 to 68 atoms): 16 to 407 s each on 16 vCPUs (AMD EPYC, Intel Xeon).", "r²SCAN+rVV10 single point on a slab, with a search for lower electronic states, 2 runs (66 to 68 atoms): 117 to 339 s each on 16 vCPUs (AMD EPYC, Intel Xeon).", "optB88-vdW single point on a slab, with a search for lower electronic states, 2 runs (66 to 68 atoms): 36 to 196 s each on 16 vCPUs (AMD EPYC, Intel Xeon).", "RPBE single point on a slab, with a search for lower electronic states, 2 runs (66 to 68 atoms): 34 to 40 s each on 16 vCPUs (AMD EPYC).", "rev-vdW-DF2 force constants of an adsorbate by finite differences in the DFT code (68 atoms): 150 s on 16 vCPUs (AMD EPYC)."]}